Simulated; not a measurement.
{"material": "amorphous Ge₂₅Sb₁₇As₁₄Se₄₄", "nominal_atomic_percent": {"As": 14.0, "Ge": 25.0, "Sb": 17.0, "Se": 44.0}, "how_its_cells_were_made": "A learned potential (a NEP) cooled 6 melts of about 100 atoms (starting temperature 1200 K) at 0.7 K/ps, under 0.3 GPa, and another, PET-MAD, annealed them. VASP, in r²SCAN+rVV10 without spin, then relaxed each glass's atoms and volume at 0 K. The melts were cooled under a load, which was chosen to bring six trial glasses near their measured densities. So fast a quench leaves more disorder than a real glass has, and the composition may really crystallise or unmix.", "cell": "Number 6 of 6. One cell's values scatter about the glass's.", "atoms_in_the_cell": {"As": 14, "Ge": 26, "Sb": 18, "Se": 45}, "structure": {"method": "A learned potential's quench, last relaxed in r²SCAN+rVV10 by our DFT code.", "cubic_cell_side_angstrom": 14.301, "positions_angstrom": {"As": [[10.8, 4.07, 10.97], [6.25, 6.67, 8.13], [0.63, 12.54, 7.18], [9.82, 4.47, 0.25], [4.1, 0.69, 4.1], [10.11, 10.31, 11.31], [8.21, 7.0, 1.48], [11.1, 2.91, 13.12], [9.1, 9.92, 7.37], [6.19, 9.36, 13.87], [0.92, 6.43, 3.63], [1.99, 9.7, 5.43], [1.62, 12.1, 4.98], [8.55, 9.23, 0.47]], "Ge": [[0.77, 10.05, 7.72], [12.59, 12.9, 6.63], [8.42, 4.63, 10.98], [9.88, 12.09, 12.93], [7.83, 0.28, 0.44], [7.51, 6.65, 12.06], [9.18, 8.41, 12.56], [12.72, 13.72, 14.13], [8.35, 5.57, 8.69], [11.51, 12.09, 8.74], [1.53, 5.59, 5.84], [12.94, 10.29, 11.89], [5.85, 7.4, 10.42], [7.95, 2.22, 7.37], [2.61, 2.53, 3.61], [11.5, 5.06, 1.96], [9.36, 2.86, 2.11], [4.43, 14.09, 1.82], [13.43, 3.6, 13.56], [0.11, 7.2, 14.04], [0.03, 8.55, 4.52], [13.99, 11.94, 3.45], [6.85, 9.04, 7.86], [3.22, 8.76, 12.77], [6.08, 2.15, 4.4], [12.3, 13.63, 10.52]], "Sb": [[6.95, 8.3, 3.49], [4.88, 12.64, 8.5], [1.45, 7.77, 9.19], [6.05, 6.58, 14.28], [6.76, 2.71, 13.87], [5.98, 12.17, 5.8], [10.61, 8.69, 4.2], [5.6, 4.33, 5.96], [11.39, 2.62, 8.53], [2.95, 8.13, 2.83], [4.31, 1.21, 13.77], [0.34, 2.0, 6.6], [2.33, 0.47, 10.26], [2.96, 11.8, 1.44], [11.99, 6.46, 10.59], [2.59, 3.47, 12.92], [4.57, 13.42, 11.74], [8.9, 11.69, 9.38]], "Se": [[11.84, 12.19, 4.49], [6.19, 9.77, 10.08], [0.12, 5.32, 12.24], [6.74, 13.72, 2.36], [13.9, 9.75, 2.47], [3.09, 2.95, 10.43], [12.45, 8.24, 5.98], [10.04, 7.24, 8.91], [7.8, 0.85, 5.43], [4.97, 6.58, 3.5], [2.66, 10.05, 9.29], [11.67, 7.4, 2.17], [12.18, 1.03, 6.3], [0.17, 13.43, 1.67], [2.6, 7.04, 0.29], [3.69, 6.76, 11.16], [8.91, 4.3, 6.69], [7.07, 3.42, 2.62], [5.28, 9.7, 6.2], [0.37, 1.83, 4.03], [13.91, 4.58, 6.88], [2.58, 11.93, 13.3], [8.54, 11.71, 5.85], [10.8, 3.71, 3.8], [11.34, 11.75, 0.44], [9.94, 0.6, 1.59], [3.28, 0.29, 7.84], [7.6, 12.6, 13.38], [11.28, 7.3, 12.95], [8.75, 7.13, 5.13], [0.76, 8.73, 12.11], [10.39, 14.16, 11.85], [0.65, 1.78, 13.35], [13.96, 12.66, 11.92], [3.0, 3.62, 5.84], [5.82, 2.9, 8.15], [2.9, 7.04, 7.11], [12.83, 10.15, 9.32], [13.71, 4.32, 1.47], [5.18, 10.12, 1.6], [7.37, 2.53, 11.34], [13.22, 1.49, 10.0], [3.08, 3.89, 1.87], [9.36, 1.06, 8.88], [6.43, 14.15, 9.83]]}}, "density": {"method": "The volume that VASP's r²SCAN+rVV10 gave after the learned potential's quench.", "known_error": "It was about 4% under the measured density in 32 chalcogenide glasses and films.", "g_per_cm3": 4.93}, "thermal_conductivity": {"method": "Calculated by the harmonic theory of Allen and Feldman, in r²SCAN+rVV10 without spin, by our plane-wave PAW DFT code. That relaxed the cell's atoms again at its volume, to 0.003 eV/Å, and found its force constants by perturbation theory, at 300 eV and Γ. They were interpolated to 4×4×4 wavevectors, with the long-ranged forces of the Born charges. A mode's diffusivity sums its couplings to the others by the heat flux, and we gave that sum's delta function a Gaussian's standard deviation of 0.38 meV, which is four spacings of the lower half of the modes. The modes have Bose–Einstein statistics, and the structure is frozen at every temperature. Anharmonicity, the long free paths of sound waves, any electrons' heat and a film's interfaces are left out.", "known_error": "It usually reads low, and it failed its check on changes. For about 35 chalcogenide glasses and films at room temperature, it gave a median of about 0.75 of the measured value, and 0.6 to 1.15 for eight in ten. Most bulk selenides read about 0.7, as did Ge₂Sb₂Te₅, the best-measured film, while one laboratory's films and two Te-rich glasses mostly read high. It followed the changes among bulk Ge–Ga–Se glasses, but among like tellurides it did worse than assuming none. Other temperatures are unchecked, and many such glasses soften or crystallise below 600 K.", "at_300_k_w_per_m_k": 0.171, "along_x_y_and_z_at_300_k_w_per_m_k": [0.179, 0.155, 0.178], "by_temperature_w_per_m_k": {"100 K": 0.153, "150 K": 0.163, "200 K": 0.167, "250 K": 0.17, "300 K": 0.171, "400 K": 0.172, "500 K": 0.173, "600 K": 0.173}}, "dielectric_response": {"method": "Perturbation theory in r²SCAN+rVV10 by our DFT code, on one shifted k-point, with the ions' part from the harmonic modes at Γ. One soft mode can dominate that part in a cell.", "known_error": "These weren't checked against measurements, and defect levels in a quenched cell's gap can inflate them. In 99 chalcogenide cells the electronic constant was a median 6% above that of a method in VASP, and the static one 9%. In this cell, the program warned that the k-points may be too few for this response.", "electronic_dielectric_constant": 11.7, "static_dielectric_constant": 21.6, "mean_born_charges_e": {"As": -0.53, "Ge": 2.01, "Sb": 2.21, "Se": -1.88}}, "run_times": ["r²SCAN+rVV10 relaxation, perturbation theory with a field and Allen–Feldman sums in our DFT code (103 atoms): 1,239 s on 16 vCPUs (AMD EPYC)."]}